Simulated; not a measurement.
{"formula": "CaGeO3", "space_group": "P-1", "property": "elastic stiffness", "method": {"name": "r²SCAN, from the stresses under strains of about 1% with the atoms relaxed, at 0 K", "program": "dft", "known_error": "In our tests of r²SCAN on semiconductors and insulators without moments, the bulk modulus was typically 6% from the measured one (167 crystals), and the shear modulus 4%, mostly too high (57)."}, "notes": ["The constants are the independent ones, in Voigt's notation, with x along a and y in the plane of a and b.", "The first three moduli are a polycrystal's, as Hill's means of Reuss's and Voigt's bounds, and they give the sound speeds and the Debye temperature. The hydrostatic bulk modulus is a single crystal's, in the limit of zero pressure. The minimum conductivity is Cahill's estimate of what vibrations alone would carry in the same solid fully disordered, at high temperature, and isn't the crystal's.", "An elastically stable crystal can still have unstable vibrations.", "The remaining notes are on the crystal's structure and ground state.", "A crystal with this formula and space group has been made, but this one began from another, predicted structure, and needn't have the same arrangement of atoms.", "The gap in r²SCAN is typically 20 to 30% too narrow, by our tests."], "structure": {"cell": {"a": 6.835, "b": 6.846, "c": 9.399, "alpha": 84.84, "beta": 70.65, "gamma": 77.32}, "sites": [["Ca", "2i", 0.0652, 0.4325, 0.1678], ["Ca", "2i", 0.2436, 0.2746, 0.4924], ["Ca", "2i", 0.2821, 0.8932, 0.8681], ["Ge", "2i", 0.1505, 0.9091, 0.2162], ["Ge", "2i", 0.2781, 0.7748, 0.4965], ["Ge", "2i", 0.4786, 0.4427, 0.8093], ["O", "2i", 0.0288, 0.2451, 0.7408], ["O", "2i", 0.0905, 0.1015, 0.0964], ["O", "2i", 0.0947, 0.6247, 0.5651], ["O", "2i", 0.1984, 0.9793, 0.3776], ["O", "2i", 0.2246, 0.5455, 0.9171], ["O", "2i", 0.3617, 0.8837, 0.6165], ["O", "2i", 0.3737, 0.3717, 0.2286], ["O", "2i", 0.4096, 0.7788, 0.104], ["O", "2i", 0.4803, 0.358, 0.634]], "relaxed_in": "r²SCAN", "starting_structure": "a calculated one from the Alexandria database"}, "values": {"bulk_modulus_GPa": 74.1, "shear_modulus_GPa": 36.0, "young_modulus_GPa": 92.8, "poisson_ratio": 0.29, "elastically_stable": true, "elastic_constants_GPa": {"C11": 134, "C12": 41.7, "C13": 49.2, "C22": 115, "C23": 43.2, "C33": 175, "C44": 24.8, "C55": 37.9, "C66": 38.0, "C14": -2.6, "C15": 2.1, "C16": -10.8, "C24": 15.7, "C25": -1.2, "C26": -1.6, "C34": 10.5, "C35": 1.1, "C36": -2.9, "C45": 1.4, "C46": -8.2, "C56": -1.8}, "density_g_per_cm3": 3.96, "hydrostatic_bulk_modulus_GPa": 71.2, "bulk_modulus_bounds_GPa": [71.2, 76.9], "shear_modulus_bounds_GPa": [32.4, 39.5], "universal_anisotropy_index": 1.2, "bulk_over_shear_modulus": 2.06, "young_moduli_along_x_y_z_GPa": [103, 86.4, 147], "linear_compressibilities_along_x_y_z_per_TPa": [4.17, 6.7, 3.19], "longitudinal_sound_speed_km_per_s": 5.55, "transverse_sound_speed_km_per_s": 3.01, "mean_sound_speed_km_per_s": 3.36, "debye_temperature_K": 421, "minimum_lattice_thermal_conductivity_W_per_m_K": 1.1}, "measured": ["Measured: bulk modulus 82 GPa (wollastonite).", "Measured: density 3.75 g/cm³ (wollastonite type).", "Measured: longitudinal speed of sound 6.01 km/s (wollastonite).", "Measured on CaGeO3 (perovskite, Pnma): shear modulus 109 GPa (isotropic aggregate).", "Measured on CaGeO3 (Pnma): shear modulus 109.5 GPa (ultrasonic interferometry with synchrotron X-rays).", "Measured: transverse speed of sound 3.31 km/s (wollastonite)."], "ground_state": {"method": "r²SCAN", "program": "dft", "energy_above_hull_meV_per_atom": 21, "magnetic_order": "none"}, "notes_on_the_results": {"notes": ["The remaining notes are on the crystal's structure and ground state.", "The crystal lies 21 meV per atom above another structure of this formula, one from the Materials Project in space group I4_1/a."]}, "run_times": {"this_property": ["r²SCAN relaxation in a fixed cell for the elastic constants, 13 runs (30 atoms, 60 k-points): from 20 s (1 step) to 62 s (5 steps) on 16 vCPUs, summing to 7.3 min."]}}